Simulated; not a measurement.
{"formula": "PrAgSn", "space_group": "P6_3mc", "property": "Mössbauer parameters", "of": {"nucleus": "119Sn"}, "method": {"name": "r²SCAN", "program": "our DFT code", "known_error": "In our tests its isomer shifts missed 27 measured ones by 0.12 mm/s on average, and its splittings were typically a quarter off, and too large for tin(II)."}, "notes": ["The parameters are for atoms at rest. Velocities are for the γ ray of 23.87 keV. The splitting has the sign of eQVzz, for the excited level's tabulated quadrupole moment Q of −132 mb (Stone, IAEA, INDC(NDS)-0833, 2021).", "The isomer shift is against CaSnO₃ or SnO₂, from the density at the nucleus by a straight line that is fitted to the measured shifts of 27 sites. How well it ranks similar crystals hasn't been tested. Any hyperfine field from the 4f moments of Pr is left out.", "Spin–orbit coupling is left out, which can move the gradients at and beside Sn. In our tests it moved some heavy elements' by next to nothing, and Bi's in Bi₂Se₃ by over half.", "The remaining notes are on the crystal's structure and ground state.", "Pr is calculated as trivalent, with its 4f electrons held in the core, so their moment and levels are left out. Its PAW file is pslibrary's, regenerated with an added f projector that was set by agreement with VASP.", "The ground state's values with spin–orbit coupling are our DFT code's without it, plus the changes that VASP finds in r²SCAN, since our DFT code can't add it with our PAW files that hold 4f electrons in the core."], "caution": "The crystal's structure or ground state is in some doubt; see the notes after the results.", "values": {"sites": {"Sn": {"isomer_shift_mm_per_s": 1.79, "quadrupole_splitting_mm_per_s": -0.46, "Vzz_1e21_V_per_m2": 5.54, "asymmetry": 0, "Vzz_axis": "along c"}}}, "structure": {"cell": {"a": 4.798, "c": 7.776}, "sites": [["Pr", "2a", 0, 0, 0], ["Ag", "2b", "1/3", "2/3", 0.199], ["Sn", "2b", "1/3", "2/3", 0.7795]], "relaxed_in": "r²SCAN", "starting_structure": "a calculated one from the Materials Project"}, "ground_state": {"method": "r²SCAN", "program": "our DFT code", "energy_above_hull_meV_per_atom": 0, "magnetic_order_without_4f_moments": "none"}, "notes_on_the_results": {"notes": ["By Löwdin's projections, Sn's valence shell holds 1.44 s and 3.35 p electrons, of which the p orbital along the axis of Vzz holds 1.08 electrons, and the two across it 1.13 each on average. These counts move charge from anions to cations, so they compare only between sites with like neighbours, and to about 0.03 electron. In our tests an imbalance of under 0.2 electron followed the gradient poorly. In a few test crystals an s electron was worth about +3.6 mm/s of shift, and a p electron −0.4.", "The remaining notes are on the crystal's structure and ground state.", "Learned potentials relaxed some other structures of this formula and put them higher, and DFT didn't calculate them, so one may still be lower."]}, "run_times": {"this_property": ["Our DFT code, r²SCAN single point with electric field gradients (6 atoms, 3,179 k-points): 13 s on 16 vCPUs (AMD EPYC).", "Our DFT code, r²SCAN single point with electric field gradients (6 atoms, 1,352 k-points): 23 s on 4 vCPUs (AMD EPYC).", "Our DFT code, r²SCAN single point (6 atoms, 847 k-points): 25 s on 4 vCPUs (AMD EPYC).", "Together these used 6.7 vCPU-minutes."]}}